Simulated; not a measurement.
{"material": "amorphous Zr₄₇Y₂₈La₁₈Hf₇ oxide", "family": "amorphous high-κ oxides", "design": {"base": "Zr", "second": "Y", "second_percent": 28, "third": "La", "third_percent": 18, "fourth": "Hf", "fourth_percent": 7, "nitrogen": 0}, "nominal_atomic_percent": {"Hf": 2.53, "La": 6.5, "O": 63.9, "Y": 10.11, "Zr": 16.97}, "method": "One cell of this glass, which learned potentials quenched from the melt and DFT then relaxed. One cell's values scatter about the glass's. Springs kept the hot anions from pairing. So fast a quench leaves more disorder than a real glass has, and the composition may really crystallise or unmix. VASP then calculated the cells in r²SCAN+rVV10 at one k-point, without spin. A cell counts as relaxed if no force is over 0.15 eV/Å. A learned potential proposes how the ions follow a strain or a field, and directions in which it slides are pinned. That can leave one cell's modulus a fifth too high. The moduli are Voigt's averages, an upper bound. Neighbours are counted within 1.32 times the cation's usual distance to its three nearest anions, and their means are over the cations. The mean bond length averages each kind of bond's median. The formation energy is from the elements' crystals and molecules, whose runs had their own cutoff and k-meshes, with no correction. The electrons' responses are plain r²SCAN's. The spectrum is of independent electrons on a finer mesh, with the empty bands raised by HSE06's shift. Tauc's line is fitted where α is 30,000 to 200,000 per cm, and no gap is given where it ends well below the cells' lowest transitions. The index is at 633 nm, from ε∞ in a finite field, with that spectrum's dispersion.", "check_against_measurements": {"summary": "Against measurements on dense films and bulk glasses of oxides and oxynitrides, this method's mean error, and its root-mean-square error in a change, were: density 1% low and 5% (45 cases); Young's modulus 18% low and 21% (29 cases); index 1% high and 3% (34 cases); dielectric constant κ 3% low and 37% (76 cases); Tauc gap 13% low and 23% (31 cases, and 1 with no value). Over amorphous materials of all sorts, they were 1% high and 2% for 50 bond lengths, and 1% high and 13% for 53 coordination numbers. No formation energy or thermal conductivity was compared.", "properties": {"density": {"bar": "met", "least_change_taken_as_resolved": "12%"}, "Young's modulus": {"bar": "missed, with an error in a change of 21% (23% among films), against a bar of 11% and 64% for predicting no change", "least_change_taken_as_resolved": "26%"}, "refractive index": {"bar": "missed, with an error in a change of 4.1% among films, against a bar of 3.5% and 19% for predicting no change", "least_change_taken_as_resolved": "7%"}, "dielectric constant κ": {"bar": "missed, with an error in a change of 37% (45% among films), against a bar of 15% and 90% for predicting no change", "least_change_taken_as_resolved": "57%"}, "Tauc gap": {"bar": "missed, with an error in a change of 23%, against a bar of 9% and 39% for predicting no change", "least_change_taken_as_resolved": "26%"}, "mean bond length": {"bar": "missed, with an error in a change of 2.7% among films, against a bar of 2% and 22% for predicting no change", "least_change_taken_as_resolved": "4%"}, "mean coordination number": {"bar": "missed, with an error in a change of 13% (15% among films), against a bar of 10% and 69% for predicting no change", "least_change_taken_as_resolved": "17%"}}}, "known_limit": "In the comparison with measurements, five of nine films with much La or Zr had a calculated κ of 1.6 to 1.8 times the measured one, though two of LaLuO₃ had a third too little. So a rise in κ that comes from adding either may not be real.", "atoms_in_the_cell": {"Hf": 3, "La": 6, "O": 64, "Y": 10, "Zr": 17}, "density_g_per_cm3": 5.937, "youngs_modulus_gpa": 110.255, "mean_coordination": 6.5, "mean_bond_length_angstrom": 2.245, "formation_energy_ev_per_atom": -3.761, "bulk_modulus_gpa": 110.603, "shear_modulus_gpa": 41.33, "failures": [], "structure_from_the_learned_potential": {"cubic_cell_side_angstrom": 11.074, "positions_angstrom": {"Hf": [[9.066, 8.393, 3.369], [8.664, 2.168, 2.094], [5.731, 7.92, 2.675]], "La": [[8.991, 9.181, 7.494], [1.139, 8.11, 4.883], [7.36, 5.263, 1.632], [5.251, 9.605, 9.205], [1.859, 2.864, 1.61], [7.917, 2.398, 7.226]], "O": [[5.366, 4.365, 0.618], [10.789, 4.098, 8.166], [8.717, 4.826, 5.095], [0.434, 4.146, 10.76], [0.121, 3.772, 2.867], [2.491, 5.085, 1.313], [1.525, 1.177, 3.437], [3.735, 1.557, 5.325], [7.271, 3.248, 3.052], [7.247, 9.471, 2.821], [5.085, 1.262, 10.486], [0.962, 10.014, 9.095], [9.734, 0.949, 0.621], [9.109, 0.535, 6.676], [3.539, 0.206, 8.252], [5.436, 8.75, 4.515], [5.572, 6.616, 6.849], [3.732, 1.323, 1.825], [9.478, 1.78, 9.179], [6.667, 10.149, 10.965], [5.436, 0.496, 3.434], [3.732, 10.375, 10.971], [1.182, 6.461, 3.134], [9.02, 3.778, 1.028], [8.2, 4.661, 7.992], [2.74, 10.041, 5.329], [5.328, 5.959, 3.482], [1.298, 0.706, 0.3], [0.463, 4.842, 5.479], [4.52, 9.587, 2.157], [6.836, 0.491, 8.476], [10.707, 9.645, 3.873], [2.526, 8.611, 7.514], [9.669, 1.065, 3.475], [3.233, 3.796, 3.732], [2.536, 3.663, 7.133], [8.342, 6.108, 10.3], [5.346, 5.209, 9.14], [1.239, 7.796, 0.087], [2.278, 5.787, 9.133], [6.539, 7.393, 0.918], [3.119, 6.744, 5.049], [9.211, 10.223, 9.742], [10.104, 7.198, 4.858], [7.502, 7.028, 3.651], [5.908, 4.194, 5.605], [0.072, 9.707, 6.478], [3.678, 7.949, 10.108], [1.309, 1.571, 8.877], [5.526, 10.115, 6.636], [3.171, 3.086, 10.2], [9.635, 6.417, 2.25], [10.854, 7.353, 8.185], [8.095, 6.955, 6.822], [7.372, 2.847, 9.933], [5.279, 2.75, 7.92], [7.203, 8.27, 8.994], [0.807, 1.111, 6.113], [6.512, 1.317, 5.591], [7.145, 1.27, 1.159], [3.862, 7.202, 1.753], [8.461, 9.628, 5.123], [1.956, 9.733, 2.462], [9.674, 9.077, 1.533]], "Y": [[4.238, 8.258, 6.165], [3.887, 5.874, 10.855], [8.206, 8.48, 11.067], [4.427, 4.697, 7.131], [9.367, 3.996, 9.933], [10.005, 5.691, 6.904], [5.372, 2.744, 3.996], [1.692, 2.952, 5.216], [11.045, 10.79, 2.054], [0.431, 5.973, 1.057]], "Zr": [[6.984, 5.92, 5.273], [2.94, 8.813, 0.91], [1.493, 3.83, 8.916], [3.15, 0.041, 3.572], [2.952, 1.017, 10.122], [6.623, 10.364, 4.688], [7.121, 6.27, 8.605], [3.221, 5.761, 3.25], [1.7, 10.682, 7.234], [10.304, 0.145, 5.21], [5.446, 3.206, 10.071], [5.386, 0.182, 1.295], [4.927, 1.03, 6.879], [10.386, 5.28, 3.889], [10.848, 0.515, 9.916], [7.794, 0.753, 10.22], [1.521, 7.772, 9.06]]}}, "structure_relaxed_by_dft": {"cubic_cell_side_angstrom": 11.057, "positions_angstrom": {"Hf": [[9.056, 8.37, 3.363], [8.676, 2.179, 2.095], [5.721, 7.914, 2.669]], "La": [[8.98, 9.155, 7.479], [1.139, 8.075, 4.878], [7.346, 5.256, 1.628], [5.245, 9.598, 9.193], [1.85, 2.856, 1.611], [7.923, 2.412, 7.211]], "O": [[5.357, 4.38, 0.606], [10.759, 4.087, 8.149], [8.698, 4.812, 5.094], [0.442, 4.144, 10.743], [0.086, 3.693, 2.908], [2.48, 5.077, 1.316], [1.518, 1.157, 3.43], [3.732, 1.533, 5.318], [7.269, 3.251, 3.05], [7.242, 9.46, 2.823], [5.094, 1.263, 10.47], [0.987, 10.001, 9.081], [9.721, 0.976, 0.62], [9.077, 0.528, 6.651], [3.54, 0.218, 8.237], [5.444, 8.731, 4.51], [5.575, 6.614, 6.844], [3.72, 1.322, 1.816], [9.447, 1.782, 9.156], [6.662, 10.137, 10.952], [5.436, 0.494, 3.421], [3.731, 10.368, 10.958], [1.165, 6.409, 3.138], [9.038, 3.796, 1.037], [8.173, 4.656, 7.977], [2.737, 10.007, 5.318], [5.331, 5.932, 3.459], [1.292, 0.691, 0.304], [0.462, 4.833, 5.48], [4.514, 9.574, 2.156], [6.794, 0.523, 8.456], [10.696, 9.611, 3.858], [2.527, 8.589, 7.491], [9.637, 1.038, 3.469], [3.233, 3.777, 3.723], [2.516, 3.643, 7.113], [8.345, 6.111, 10.274], [5.325, 5.224, 9.121], [1.245, 7.778, 0.092], [2.284, 5.778, 9.092], [6.529, 7.387, 0.915], [3.134, 6.687, 5.074], [9.197, 10.211, 9.722], [10.084, 7.179, 4.866], [7.485, 7.016, 3.638], [5.879, 4.199, 5.597], [0.073, 9.681, 6.469], [3.674, 7.952, 10.091], [1.298, 1.58, 8.873], [5.531, 10.106, 6.625], [3.164, 3.082, 10.185], [9.614, 6.417, 2.262], [10.827, 7.352, 8.181], [8.082, 6.949, 6.811], [7.362, 2.859, 9.946], [5.266, 2.784, 7.905], [7.179, 8.261, 8.98], [0.806, 1.1, 6.104], [6.501, 1.335, 5.573], [7.142, 1.28, 1.169], [3.849, 7.194, 1.766], [8.46, 9.598, 5.115], [1.953, 9.7, 2.472], [9.657, 9.063, 1.525]], "Y": [[4.245, 8.249, 6.154], [3.871, 5.871, 10.832], [8.203, 8.458, 11.032], [4.375, 4.73, 7.103], [9.354, 4.005, 9.925], [9.993, 5.69, 6.893], [5.366, 2.741, 3.984], [1.683, 2.931, 5.193], [11.028, 10.762, 2.046], [0.415, 5.971, 1.053]], "Zr": [[6.963, 5.906, 5.261], [2.935, 8.807, 0.913], [1.487, 3.811, 8.897], [3.158, 0.032, 3.565], [2.951, 1.013, 10.112], [6.627, 10.362, 4.695], [7.097, 6.262, 8.582], [3.222, 5.74, 3.244], [1.71, 10.658, 7.209], [10.289, 0.123, 5.198], [5.428, 3.213, 10.038], [5.393, 0.192, 1.292], [4.942, 1.047, 6.886], [10.367, 5.25, 3.889], [10.825, 0.518, 9.894], [7.769, 0.768, 10.208], [1.523, 7.769, 9.044]]}}, "run_times": ["melt and quench on the learned potential PET-MAD-S 1.6 (with VASP's single points, to correct its pressure), 6 runs (97 to 102 atoms): 6,697 to 12,566 s each on 4 vCPUs (AMD EPYC).", "r²SCAN+rVV10 relaxation in VASP, 6 runs (97 to 102 atoms): 419 to 1,106 s each on 16 vCPUs (AMD EPYC, Intel Xeon).", "r²SCAN response to a field in VASP, 4 runs (97 to 102 atoms): 1,887 to 3,678 s each on 16 vCPUs (AMD EPYC, Intel Xeon).", "r²SCAN+rVV10 force constants in VASP, 4 runs (97 to 102 atoms): 744 to 1,149 s each on 16 vCPUs (AMD EPYC).", "r²SCAN+rVV10 elastic constants in VASP, 6 runs (97 to 102 atoms): 1,375 to 1,992 s each on 16 vCPUs (AMD EPYC, Intel Xeon).", "HSE06 levels in VASP, 4 runs (97 to 102 atoms): 373 to 691 s each on 16 vCPUs (AMD EPYC, Intel Xeon).", "r²SCAN optical spectrum in VASP, 4 runs (97 to 102 atoms): 933 to 1,239 s each on 16 vCPUs (AMD EPYC)."]}